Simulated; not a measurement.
{"formula": "NaGe3P3", "space_group": "Pmc2_1", "property": "an insulator's quasiparticle gap, as photoemission measures it", "method": {"name": "G₀W₀, starting from the crystal as relaxed in r²SCAN", "program": "dft", "settings": {"start": "r²SCAN"}, "as_run": ["G₀W₀ from r²SCAN, by the DFT code, on the structure that r²SCAN relaxed in the DFT code, with the screening's full dependence on frequency and without spin–orbit coupling or phonons."], "by_quantity": ["band gap, least direct gap: G₀W₀ from r²SCAN"], "in_general": "One step of many-body perturbation theory corrects a starting functional's band edges for screened exchange and correlation. Excitons, phonons and spin–orbit coupling, which usually lower absorption edges, are left out. Started from r²SCAN it averaged 0.1 eV above 24 simple solids' measured gaps, and started from HSE06 0.3, scattering by 0.2. From r²SCAN, shallow filled d levels left gaps too narrow, by 1.4 eV in CuCl and 0.5 in ZnO, probably partly because our basis is incomplete. The DFT code calculates the quasiparticle levels. Our own scripts extrapolate them in plane waves and k-points, interpolate the corrections onto the crystal's denser bands, and for heavy atoms may estimate spin–orbit coupling from its effect in r²SCAN."}, "notes": ["G₀W₀ from r²SCAN, by the DFT code, on the structure that r²SCAN relaxed in the DFT code, with the screening's full dependence on frequency and without spin–orbit coupling or phonons."], "structure": {"cell": {"a": 3.63, "b": 8.412, "c": 10.444}, "sites": [["Na", "2a", 0, 0.1345, 0], ["Ge", "2a", 0, 0.2053, 0.2854], ["Ge", "2a", 0, 0.502, 0.8508], ["Ge", "2b", 0.5, 0.317, 0.5853], ["P", "2a", 0, 0.2725, 0.7209], ["P", "2b", 0.5, 0.129, 0.4226], ["P", "2b", 0.5, 0.434, 0.9875]], "relaxed_in": "r²SCAN", "starting_structure": "a measured one from the Crystallography Open Database"}, "values": {"band_gap_by_G₀W₀_from_r²SCAN_in_eV": 2.03, "least_direct_gap_by_G₀W₀_from_r²SCAN_in_eV": 2.28, "excess_of_the_least_direct_gap_over_the_band_gap_by_G₀W₀_from_r²SCAN_in_eV": 0.25}, "notes_on_the_results": {"notes": ["Band gap by G₀W₀: 2.03 eV, indirect, from the zone-boundary point k = (0, 0, 0.5) to the zone-boundary point k = (0.5, 0, 0). The least direct gap is 2.28 eV, at a point near k = (0, 0, 0.44). In r²SCAN the valence-band top is at the zone-boundary point k = (0, 0.5, 0), where G₀W₀'s band is too near its own top to tell which is higher. Here k is in the reciprocal axes of the conventional cell.", "In r²SCAN, G₀W₀'s two edge states lie 1.40 eV apart. With bare exact exchange in place of r²SCAN's exchange and correlation they would lie 6.5 eV apart, so screening takes back 4.5 eV. The quasiparticles' weights Z are 0.76 at the top and 0.78 at the bottom.", "Convergence: 32 k-points, with the screening and the empty bands cut off at 100 eV, give an unconverged 1.99 eV. Extrapolating the mesh, from 20 and 32 points, changes that by −0.01 eV. Extrapolating the basis, by runs with harder PAW files and cutoffs of up to 260 eV on a coarser mesh, and by a remainder that is fitted to higher cutoffs in small cells, changes it by +0.05 eV. The numerical error is about ±0.06 eV, mostly from the basis.", "Spin–orbit coupling changes r²SCAN's gap by under 0.02 eV."], "on_the_method": {"caveats": ["The numerical error is about ±0.06 eV, mostly from the basis."], "uncertainty_of_the_calculation": {"band gap": "0.06 eV"}}}, "run_times": {"this_calculation": ["G₀W₀@r²SCAN quasiparticle energies with their ground state, 3 runs (14 atoms): from 46 s (20 k-points, 790 bands, 100 eV screening cutoff) to 3.4 min (3 k-points, 3,101 bands, 260 eV screening cutoff) on 16 vCPUs (Intel Xeon), summing to 5.4 min.", "G₀W₀@r²SCAN quasiparticle energies with their ground state, 3 runs (14 atoms, 3 k-points): from 73 s (790 bands, 100 eV screening cutoff) to 5.6 min (1,601 bands, 165 eV screening cutoff) on 4 vCPUs (Intel Xeon), summing to 9.2 min.", "r²SCAN single point with band energies, 2 runs (14 atoms, 32 k-points): 29 s (bands at 1 k-point) and 44 s (bands at 14 k-points) on 4 vCPUs (Intel Xeon).", "r²SCAN+SOC single point with band energies (14 atoms, 32 k-points, with a search for the band edges over many further k-points): 33 s on 16 vCPUs (Intel Xeon).", "Together these used 2.3 vCPU-hours."]}}